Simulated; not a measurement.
{"formula": "LaBiOSe2", "space_group": "P4/nmm", "property": "electric field gradients and quadrupole couplings", "method": {"name": "r²SCAN+rVV10", "program": "dft", "known_error": "In our tests on 74 crystals, 83 quadrupole couplings of various elements lay typically 10% from the measured ones, and within 25% four times in five, though small ones can be far off."}, "notes": ["The gradients are for atoms at rest. Vzz is the tensor's principal value of largest size. A coupling is the size of eQVzz/h, for the isotope's tabulated quadrupole moment Q (Stone, IAEA, INDC(NDS)-0833, 2021, and for Bi arXiv:2503.19488). A site's number counts its element's sites in the structure's order. The gradients are calculated with harder PAW data than usual, which can change the gradients at elements other than Bi by about a tenth.", "Spin–orbit coupling is left out, which can move the gradients at and beside Bi. In our tests it moved some heavy elements' by next to nothing, and Bi's in Bi₂Se₃ by over half.", "The remaining notes are on the crystal's structure and ground state.", "The ground state's two gaps alone don't show whether spin–orbit coupling has inverted the bands.", "Without spin–orbit coupling, the gap in r²SCAN+rVV10 of a compound of Pb, Bi or Po can be far wider than the real one, as it is in PbTe and Bi₂Te₃.", "With spin–orbit coupling a gap in r²SCAN+rVV10 is usually too narrow, unless the bands are inverted, so it needn't be nearer the real one than the gap without."], "structure": {"origin_choice": 2, "cell": {"a": 4.122, "c": 14.644}, "sites": [["La", "2c", 0.25, 0.25, 0.0829], ["Bi", "2c", 0.25, 0.25, 0.6328], ["O", "2a", 0.75, 0.25, 0], ["Se", "2c", 0.25, 0.25, 0.3978], ["Se", "2c", 0.25, 0.25, 0.8121]], "relaxed_in": "r²SCAN+rVV10", "starting_structure": "a calculated one from the Materials Project"}, "values": {"sites": {"La": {"Vzz_1e21_V_per_m2": 11.5, "asymmetry": 0.0, "isotope": "139La", "quadrupole_coupling_size_MHz": 57.2, "highest_NQR_line_MHz": 12.3}, "Bi": {"Vzz_1e21_V_per_m2": -44.9, "asymmetry": 0.0, "Vzz_axis": "along c (towards a neighbouring Se)", "isotope": "209Bi", "quadrupole_coupling_size_MHz": 458, "highest_NQR_line_MHz": 76.3}, "O": {"Vzz_1e21_V_per_m2": 0.64, "asymmetry": 0.0, "isotope": "17O", "quadrupole_coupling_size_MHz": 0.397, "highest_NQR_line_MHz": 0.119}, "Se1": {"Vzz_1e21_V_per_m2": -25.0, "asymmetry": 0.0}, "Se2": {"Vzz_1e21_V_per_m2": 26.5, "asymmetry": 0.0}}}, "ground_state": {"method": "r²SCAN+rVV10", "program": "dft", "energy_above_hull_meV_per_atom": 0, "magnetic_order": "none"}, "notes_on_the_results": {"notes": ["By Löwdin's projections, Bi's p orbital along the axis of Vzz holds 0.84 electrons, and the two across it 0.75 each on average. These counts move charge from anions to cations, so they compare only between sites with like neighbours, and to about 0.03 electron. So small an imbalance says little about the gradient."]}, "run_times": {"this_property": ["r²SCAN+rVV10 single point with electric field gradients (10 atoms, 243 k-points, 800 eV cutoff): 27 s on 4 vCPUs (AMD EPYC).", "r²SCAN+rVV10 single point (10 atoms, 243 k-points): 15 s on 4 vCPUs (AMD EPYC).", "Together these used 2.8 vCPU-minutes."]}}